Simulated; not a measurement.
{"formula": "TlNpSn2I8", "space_group": "P2/m", "property": "Mössbauer parameters", "of": {"nucleus": "119Sn"}, "method": {"name": "r²SCAN", "program": "dft", "known_error": "In our tests its isomer shifts missed 27 measured ones by 0.12 mm/s on average, and its splittings were typically a quarter off, and too large for tin(II)."}, "notes": ["The parameters are for atoms at rest. Velocities are for the γ ray of 23.87 keV. They are calculated without the U, on the structure and in the magnetic order that r²SCAN+U gave. The splitting has the sign of eQVzz, for the excited level's tabulated quadrupole moment Q of −132 mb (Stone, IAEA, INDC(NDS)-0833, 2021).", "The hyperfine field rests on the calculated magnetic order, leaves out its orbital and dipolar parts, and isn't given as a value. At Sb in Pd₂MnSb it was 15% too large (Phys. Rev. C 13, OSTI 7362589).", "The isomer shift is against CaSnO₃ or SnO₂, from the density at the nucleus by a straight line that is fitted to the measured shifts of 27 sites. How well it ranks similar crystals hasn't been tested.", "Spin–orbit coupling is left out, which can move the gradients at and beside Tl, Np, Sn and I. In our tests it moved some heavy elements' by next to nothing, and Bi's in Bi₂Se₃ by over half.", "The gradients are those of the magnetic state, whose order, uneven filling of the orbitals or slight distortion can give a site a gradient or an asymmetry that the structure's symmetry forbids.", "The remaining notes are on the crystal's structure and ground state.", "The ground state's moments on neptunium are the spins alone, without the orbital moments that spin–orbit coupling brings. The real moments on neptunium, and their order, may be quite different, or they may vanish.", "With spin–orbit coupling a gap in r²SCAN+U is usually too narrow, so it needn't be nearer the real one than the gap without.", "r²SCAN+U can choose the wrong magnetic order, or give one to a crystal that really has none."], "caution": "The crystal's structure or ground state is in some doubt; see the notes after the results.", "structure": {"cell": {"a": 7.391, "b": 9.483, "c": 7.775, "beta": 90.91}, "sites": [["Tl", "1a", 0, 0, 0], ["Np", "1b", 0, 0.5, 0], ["Sn", "2l", 0.5, 0.2454, 0.5], ["I", "2m", 0.2673, 0, 0.6366], ["I", "2n", 0.2409, 0.5, 0.6675], ["I", "4o", 0.2577, 0.2699, 0.1565]], "relaxed_in": "r²SCAN+U (U = 1 eV on Np)", "starting_structure": "a calculated one from the Alexandria database"}, "values": {"sites": {"Sn": {"isomer_shift_mm_per_s": 4.02, "quadrupole_splitting_mm_per_s": 0.26, "Vzz_1e21_V_per_m2": -3.02, "asymmetry": 0.44, "Vzz_axis": "along b", "contact_hyperfine_field_T": null}}}, "ground_state": {"method": "r²SCAN+U", "program": "dft", "energy_above_hull_meV_per_atom": 43, "magnetic_order": "ferromagnetic", "kind_of_order_is_decided_in_this_method": false}, "notes_on_the_results": {"notes": ["At Sn the calculation gives a contact hyperfine field of −2.6 T, counted as positive along the crystal's net spin moment.", "By Löwdin's projections, Sn's valence shell holds 1.96 s and 1.61 p electrons, of which the p orbital along the axis of Vzz holds 0.56 electrons, and the two across it 0.53 each on average. These counts move charge from anions to cations, so they compare only between sites with like neighbours, and to about 0.03 electron. In our tests an imbalance of under 0.2 electron followed the gradient poorly. In a few test crystals an s electron was worth about +3.6 mm/s of shift, and a p electron −0.4.", "The remaining notes are on the crystal's structure and ground state.", "The magnetic order is undecided, since the lowest states are too close to rank with confidence. The spins lie 7.4 Å or more apart and hardly couple, so they would be paramagnetic at all but the lowest temperatures.", "The gap depends on the order: in r²SCAN+U and on the same k-points, another state, with opposed spins and no net moment, has a gap that is 0.17 eV wider.", "The electrons with a U may settle in several states, and this is the lowest that a search found in this cell."]}, "run_times": {"this_property": ["r²SCAN single point (12 atoms, 3×3×3 k-mesh, spin-polarised): 4.6 min on 4 vCPUs (Intel Xeon).", "r²SCAN single point, 2 runs (12 atoms, 72 k-points, spin-polarised): 89 to 99 s each on 16 vCPUs (Intel Xeon).", "r²SCAN single point with electric field gradients (12 atoms, 72 k-points, spin-polarised): 70 s on 16 vCPUs (Intel Xeon).", "Together these used 87 vCPU-minutes."]}}